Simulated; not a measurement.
{"step": "AlH(CH3)2Cl* + NiCl* → AlH(CH3)Cl* + Ni(CH3)Cl*", "face": "Ni₂Al₃(10-11)", "about": "Part of a network of reactions for the thermal atomic layer deposition of Ni2Al3 on itself. The slab was cut from the crystal at rev-vdW-DF2's lattice (a = 4.023, c = 4.895 Å), and is 8.5 Å thick, with its lowest 56% of atoms held and Al outermost. In rev-vdW-DF2 it had the lowest surface energy of 27 endings of 9 low-index faces that aren't polar, each in its smallest cell, at chemical potentials midway between those of the film's equilibria with its two neighbouring solids. In rev-vdW-DF2's tests of this slab with Cl, CO and an adatom, a finer k-mesh than the energies' moved an energy of adsorption by up to 0.01 eV (0.9%), a wider cell (where the site was the same) by 0.01 eV (0.9%), and more held layers by 0.04 eV (2.9%), where the percentages are of those energies' mean size.", "method": "Plane-wave PAW DFT in our DFT code. rev-vdW-DF2 made the structures and vibrations, from starts that learned potentials proposed, and r²SCAN+rVV10, optB88-vdW and RPBE are single points on those structures. optB88-vdW is close kin to rev-vdW-DF2, so their agreement shows little, and RPBE has no dispersion, so it binds large fragments too weakly. A star marks what is adsorbed. Each fragment is alone in its cell on a clean face, where a film that grows is crowded and rough. Energies are electronic, with no zero-point energy unless they say so. The slab is Al60Ni30, with its lowest 50 atoms held, in a cell of 1.21 nm² by 27.5 Å, with a dipole correction. Its k-mesh is 2×2 shifted for structures and 3×3 for energies, which are extrapolated from a Gaussian smearing of 0.2 eV. Each energy had a search for lower electronic states. rev-vdW-DF2's also tested for a magnet, and the other methods have spin only where it found one. Wavenumbers are with the slab held still, so by the reduced mass the stretch of a bond to one of its atoms is too low, by up to about half where that atom is much the lighter. Reactants and products are each at their lowest found, and apart, from runs that aren't among those timed here. Atoms count as bonded within 1.22 times the sum of their covalent radii plus 0.1 Å, and hollows of different stacking aren't told apart.", "search": "The learned potential PET-MAD began 18 scans and 40 guesses with the bonds half made, and refined the lowest, which it also tried at 24 other places. Another learned potential climbed from 32 copies of the lowest tops. DFT tried 3 of the lowest paths, and a lower one may exist. Moves between sites and conformers are taken to be faster than the step. One calculator jumped between all these structures, which is the likely cause of any warning on its trajectory's energy.", "known_errors": ["Against 15 barriers of small molecules on Ru, Rh, Ir and NiAl, derived from measurements (three are those of functionals that match molecular beams, one of them RPBE), the mean absolute error was 0.41 eV (46% of the mean size) in rev-vdW-DF2, 0.50 (55%) in r²SCAN+rVV10, 0.35 (39%) in optB88-vdW and 0.16 (18%) in RPBE. On average rev-vdW-DF2 put the 7 from the gas 0.56 eV (77%) too low, the 5 splittings on the surface 0.29 eV (31%) too low and the 3 recombinations 0.28 eV (22%) too high. In rev-vdW-DF2, 29 differences between them of over 0.2 eV (0.87 on average) were 58% off, and 86% had the right sign. So rev-vdW-DF2 missed our pass mark (0.2 eV and 25%, with differences under 50% off and 85% right in sign). RPBE met it. Trends between faces are barely tested. No measured case had a halogen, a precursor or a large ligand, or was on Mo or a silicide.", "In all 26 whole reactions that were checked against tabulated enthalpies (of metal halides, carbonyls and RuO₄), all four methods put the way from the gaseous precursor to the film too far uphill, by a mean 1.6 to 1.9 eV a molecule (47% to 57% of the mean size). Their spread doesn't show this error, and how it's shared among the steps is unknown.", "A random 162 steps were searched again on PET-MAD alone, about three times as hard and from another seed. In rev-vdW-DF2 its top was over 0.1 eV lower (about 14% of a typical barrier) in 24, and that much higher in 11. Only 10 of the lower ones were converged saddles that lead to the products, and those were at most 0.5 eV lower.", "As a test of the program alone, VASP made r²SCAN+rVV10 single points on the same structures for 1099 steps of smaller fragments without spin. Its barriers differed from our DFT code's by a mean 0.004 eV (0.6% of their mean size), and by at most 0.03."], "outcome": "The top is a saddle that was converged on DFT's forces, with a negative curvature along its mode. DFT relaxations from its two sides gave the structures before and after it. Those could stop at 0.05 eV/Å, so either may be a shelf and no true minimum.", "top_above_the_reactants_eV": {"rev-vdW-DF2": 0.79, "r²SCAN+rVV10": 0.71, "optB88-vdW": 0.9, "RPBE": 1.07, "range": "0.36 eV, 41% of their mean size (0.19 eV without RPBE)"}, "reaction_energy_eV": {"rev-vdW-DF2": -0.2, "r²SCAN+rVV10": -0.24, "optB88-vdW": -0.14, "RPBE": -0.13, "range": "0.11 eV, 62% of their mean size (0.10 eV without RPBE)", "signs": "agree"}, "rates": {"about": "By transition-state theory, at kT/h over the highest in free energy of the top and the two sides, with no tunnelling, diffusion or count of equivalent paths. Where two fragments meet, a constant is per site, and is to be multiplied by both coverages. The adsorbate's atoms vibrate harmonically on a rigid slab, with imaginary modes and those under 50 cm⁻¹ raised to that, which understates the entropy of what is loosely bound.", "°C": [200, 300, 400], "forward": {"rev-vdW-DF2_zero_point_change_to_the_top_eV": -0.04, "rev-vdW-DF2_prefactor_over_the_top_at_300_°C_per_s": "7.9e+11", "log10_rate_constant_per_s": {"rev-vdW-DF2": [3.9, 5.2, 6.2], "r²SCAN+rVV10": [4.7, 6.0, 6.8], "optB88-vdW": [2.7, 4.3, 5.4], "RPBE": [0.9, 2.8, 4.2], "range": [3.8, 3.2, 2.6], "range_without_RPBE": [2.0, 1.7, 1.4]}}, "backward": {"rev-vdW-DF2_zero_point_change_to_the_top_eV": 0.0, "rev-vdW-DF2_prefactor_over_the_top_at_300_°C_per_s": "4.6e+12", "log10_rate_constant_per_s": {"rev-vdW-DF2": [2.2, 4.0, 5.3], "r²SCAN+rVV10": [2.5, 4.3, 5.5], "optB88-vdW": [1.6, 3.5, 4.9], "RPBE": [0.0, 2.2, 3.8], "range": [2.5, 2.1, 1.7], "range_without_RPBE": [0.9, 0.8, 0.6]}}}, "in_rev-vdW-DF2": {"apart": {"AlH(CH3)2Cl*": "Cl to 1 Al; H to 1 Al", "NiCl*": "Ni to 4 Al; Cl to 1 Al", "AlH(CH3)Cl*": "Al to 2 Al; Cl to 1 Al; H to 1 Al", "Ni(CH3)Cl*": "Ni to 4 Al; C to 1 Al; Cl to 1 Al"}, "along_the_path": {"before": {"eV_against_the_top_on_the_structures_mesh": -0.57, "parting_Al1–C2_Å": 1.98, "forming_C2–Ni12_Å": 2.42, "bonded": "Cl to 1 Al (×2); H to 1 Al; Ni to 4 Al"}, "top": {"eV_against_the_top_on_the_structures_mesh": 0.0, "parting_Al1–C2_Å": 2.44, "forming_C2–Ni12_Å": 2.38, "bonded": "Al to 3 Al; C to 1 Al; Cl to 1 Al (×2); H to 1 Al; Ni to 4 Al"}, "after": {"eV_against_the_top_on_the_structures_mesh": -0.21, "parting_Al1–C2_Å": 3.59, "forming_C2–Ni12_Å": 2.15, "bonded": "Al to 2 Al; C to 1 Al; Cl to 1 Al (×2); H to 1 Al; Ni to 4 Al"}}, "at_the_top": {"bonds_to_the_slab_Å": {"Al1–Al(s)": [2.65, 2.83, 3.12], "C2–Al(s)": [2.16], "Cl10–Al(s)": [2.3], "H11–Al(s)": [1.69], "Ni12–Al(s)": [2.34, 2.36, 2.37, 2.38], "Cl13–Al(s)": [2.34]}, "own_bonds_Å": {"Al1–C2": 2.44, "C2–H4": 1.15, "Al1–C6": 1.97, "Al1–Cl10": 2.6, "Al1–H11": 1.82, "Ni12–Cl13": 2.31}, "bader_charge_e": "not given, as its basins were doubtful", "work_function_eV": {"clean": 3.87, "with_it": 4.26}, "largest_move_of_a_slab_atom_Å": 0.47, "wavenumbers_cm-1": "143i 42 55 69 78 93 113 127 132 148 159 174 190 195 212 246 265 272 348 606 616 644 654 659 712 1007 1170 1211 1332 1396 1404 1475 1485 2504 2854 2930 2986 3008 3016", "structure_Å": "Al1 0.00 0.00 2.22; C2 -1.30 -2.05 2.46; H3 -0.66 -1.72 3.31; H4 -1.29 -3.14 2.81; H5 -2.30 -1.64 2.66; C6 0.02 0.66 4.08; H7 -1.00 0.75 4.48; H8 0.60 0.00 4.74; H9 0.48 1.65 4.11; Cl10 1.93 -1.73 2.37; H11 -1.69 0.49 1.73; Ni12 -2.10 -4.05 1.44; Cl13 -3.12 -5.81 2.53; Al(s) 1.05 1.14 0.07; Al(s) -1.05 -2.23 0.32; Al(s) -1.68 0.68 0.05; Al(s) 1.86 -1.47 0.08; Al(s) -3.63 -3.07 -0.10; Al(s) -0.51 -4.91 -0.08; Al(s) -3.11 -5.75 0.19"}}, "run_times": ["a search for a fragment's poses with the learned potential PET-MAD (101 atoms): 933 s on 16 vCPUs (Intel Xeon).", "a search for a step's saddles with the learned potential PET-MAD (103 atoms): 1,927 s on 16 vCPUs (AMD EPYC).", "rev-vdW-DF2 search for a saddle and its ends in our DFT code, with the learned potential PET-MAD choosing the steps, 2 runs (103 atoms): 983 to 1,393 s each on 16 vCPUs (AMD EPYC, Intel Xeon).", "rev-vdW-DF2 relaxation of a slab in our DFT code (90 atoms): 31 s on 16 vCPUs (AMD EPYC).", "rev-vdW-DF2 single point on a slab in our DFT code, with a search for lower electronic states, 3 runs (90 to 103 atoms): 22 to 587 s each on 16 vCPUs (AMD EPYC, Intel Xeon).", "r²SCAN+rVV10 single point on a slab in our DFT code, with a search for lower electronic states, 2 runs (90 to 103 atoms): 135 to 209 s each on 16 vCPUs (AMD EPYC, Intel Xeon).", "optB88-vdW single point on a slab in our DFT code, with a search for lower electronic states, 2 runs (90 to 103 atoms): 51 to 123 s each on 16 vCPUs (AMD EPYC, Intel Xeon).", "RPBE single point on a slab in our DFT code, with a search for lower electronic states, 2 runs (90 to 103 atoms): 99 to 205 s each on 16 vCPUs (Intel Xeon).", "searches for saddles and their ends with a learned potential, and not DFT (103 atoms): 27 s on one shared H100.", "rev-vdW-DF2 force constants of an adsorbate by finite differences in our DFT code, 3 runs (103 atoms): 345 to 909 s each on 16 vCPUs (AMD EPYC, Intel Xeon)."]}